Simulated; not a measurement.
{"material": "amorphous Si₀.₉Ta₀.₁O₁.₂₅N₀.₅₃ on 4H-SiC", "family": "amorphous insulators on GaN and silicon carbide", "design": {"channel": "4H-SiC", "host": "Si", "guest": "Ta", "share": 0.1, "nitrogen": 0.3}, "what": "one periodic stack of amorphous Si₀.₉Ta₀.₁O₁.₂₅N₀.₅₃ and 4H-SiC(0001), with two interfaces", "formula": "Ta4C120H24N24O58Si156", "method": "Quenched from the melt with the learned potential PET-MAD, and partly relaxed in r²SCAN with the channel's inner planes held. The barriers use this stack's line-up, HSE06 edges for the channel, and dielectric-dependent PBE0 edges for the vibrating glass. The channel is two mirrored halves, whose backs are capped with hydrogen and face each other across a gap.", "check_against_measurements": {"summary": "Barriers for holes were compared with 18 photoemission values from three groups, mostly of simple oxides on GaN. A change of insulator within one group's values was 0.63 eV off, against 1.03 eV for predicting no change, but among the metal oxides alone it was hardly better than predicting no change. Barriers for electrons failed the same check (1.6 eV off, no better than no change), and oxynitrides, the interface's own dipole and the other properties are unchecked.", "properties": {"barrier for holes": {"bar": "missed, with an error in a change of 0.63 eV, where 0.5 was allowed and predicting no change gives 1.03", "least_change_taken_as_resolved": "0.65 eV"}}, "failed": {"barrier for electrons": "an error in a change of 1.63 eV, against a bar of 0.50 and 1.60 for predicting no change"}}, "known_limit": "Against 12 measured cases on GaN and SiC, ten of this method's conduction edges were within about 0.8 eV, as often high as low. MgO's was about 3 eV too low, and that of an oxide of Al and Ti 1.5 eV too high. So a change in the barrier for electrons between insulators was no better than predicting none.", "caveats": ["By our own rule, a cell is partly crystallised if its cations' strongest Bragg peak is over half a perfect crystal's. Glassy ones have 0.15 to 0.4 of it, and some lie between.", "The hybrid's gaps of these glasses can miss those of real films by about 2 eV either way. Silica's is 9.9 eV against a measured 8.9 (Afanas'ev and Stesmans, 2000), and MgO's barriers on GaN are 2.3 eV for holes and 0.1 for electrons, against a measured 1.2 and 2.8 (Supardan and colleagues, 2019)."], "against_photoemission": "This very pair wasn't compared. In the check's SiO₂ on 4H-SiC, the insulator's conduction edge over the channel's valence edge is 0.13 eV above one group's measured value, and the barrier for holes is 0.88 eV above one group's measured value. Nitrogen moves the valence edge, and this design may miss by another amount.", "quench_ps": 13.8, "partly_crystallised": false, "strongest_bragg_peak_of_the_cations": 0.26, "barriers_ev": {"electrons": 2.269, "holes": 1.117}, "r2scan_gap_at_one_k_point_ev": 0.131, "largest_force_left_ev_angstrom": 0.078, "structure_from_learned_potential": {"lattice_angstrom": [[9.228, 5.328, 0.0], [-9.228, 5.328, 0.0], [0.0, 0.0, 45.109]], "sites_fractional": [["Si", 0.0045, 0.4991, 0.6069], ["Si", 0.1645, 0.8259, 0.6078], ["Si", 0.997, 0.9943, 0.607], ["Si", 0.1716, 0.3361, 0.6063], ["Si", 0.3342, 0.6674, 0.6071], ["Si", 0.3235, 0.1598, 0.6093], ["Si", 0.5053, 0.507, 0.6093], ["Si", 0.6713, 0.8454, 0.6089], ["Si", 0.4969, 0.0023, 0.6074], ["Si", 0.6708, 0.3273, 0.6112], ["Si", 0.836, 0.662, 0.6062], ["Si", 0.8388, 0.1716, 0.6069], ["C", 0.1681, 0.6657, 0.5926], ["C", 0.3281, 0.9969, 0.594], ["C", 0.1632, 0.1643, 0.5938], ["C", 0.3378, 0.5029, 0.5934], ["C", 0.5005, 0.8352, 0.5946], ["C", 0.4994, 0.3308, 0.5976], ["C", 0.6722, 0.6735, 0.5948], ["C", 0.837, 0.0035, 0.5934], ["C", 0.667, 0.164, 0.5934], ["C", 0.8326, 0.494, 0.5941], ["C", 0.002, 0.8308, 0.5933], ["C", 0.0047, 0.3351, 0.5925], ["Si", 0.1666, 0.6665, 0.5513], ["Si", 0.3321, 0.9994, 0.5519], ["Si", 0.1659, 0.166, 0.5517], ["Si", 0.3343, 0.5008, 0.5517], ["Si", 0.5004, 0.8338, 0.5521], ["Si", 0.5, 0.3324, 0.5534], ["Si", 0.6675, 0.6682, 0.5523], ["Si", 0.8339, 0.0005, 0.5516], ["Si", 0.6667, 0.1665, 0.5519], ["Si", 0.8324, 0.4979, 0.552], ["Si", 0.0008, 0.8329, 0.5514], ["Si", 0.0008, 0.3337, 0.5512], ["C", 0.1667, 0.5, 0.5379], ["C", 0.3333, 0.8333, 0.5379], ["C", 0.1667, 1.0, 0.5379], ["C", 0.3333, 0.3333, 0.5379], ["C", 0.5, 0.6667, 0.5379], ["C", 0.5, 0.1667, 0.5379], ["C", 0.6667, 0.5, 0.5379], ["C", 0.8333, 0.8333, 0.5379], ["C", 0.6667, 1.0, 0.5379], ["C", 0.8333, 0.3333, 0.5379], ["C", 0.0, 0.6667, 0.5379], ["C", 0.0, 0.1667, 0.5379], ["Si", 0.1667, 0.5, 0.4959], ["Si", 0.3333, 0.8333, 0.4959], ["Si", 0.1667, 1.0, 0.4959], ["Si", 0.3333, 0.3333, 0.4959], ["Si", 0.5, 0.6667, 0.4959], ["Si", 0.5, 0.1667, 0.4959], ["Si", 0.6667, 0.5, 0.4959], ["Si", 0.8333, 0.8333, 0.4959], ["Si", 0.6667, 1.0, 0.4959], ["Si", 0.8333, 0.3333, 0.4959], ["Si", 0.0, 0.6667, 0.4959], ["Si", 0.0, 0.1667, 0.4959], ["C", 0.1667, 0.6667, 0.4819], ["C", 0.3333, 0.0, 0.4819], ["C", 0.1667, 0.1667, 0.4819], ["C", 0.3333, 0.5, 0.4819], ["C", 0.5, 0.8333, 0.4819], ["C", 0.5, 0.3333, 0.4819], ["C", 0.6667, 0.6667, 0.4819], ["C", 0.8333, 0.0, 0.4819], ["C", 0.6667, 0.1667, 0.4819], ["C", 0.8333, 0.5, 0.4819], ["C", 0.0, 0.8333, 0.4819], ["C", 0.0, 0.3333, 0.4819], ["Si", 0.1667, 0.6667, 0.44], ["Si", 0.3333, 0.0, 0.44], ["Si", 0.1667, 0.1667, 0.44], ["Si", 0.3333, 0.5, 0.44], ["Si", 0.5, 0.8333, 0.44], ["Si", 0.5, 0.3333, 0.44], ["Si", 0.6667, 0.6667, 0.44], ["Si", 0.8333, 0.0, 0.44], ["Si", 0.6667, 0.1667, 0.44], ["Si", 0.8333, 0.5, 0.44], ["Si", 0.0, 0.8333, 0.44], ["Si", 0.0, 0.3333, 0.44], ["C", 1.0, 0.5, 0.4262], ["C", 0.1667, 0.8333, 0.4262], ["C", 0.0, 0.0, 0.4262], ["C", 0.1667, 0.3333, 0.4262], ["C", 0.3333, 0.6667, 0.4262], ["C", 0.3333, 0.1667, 0.4262], ["C", 0.5, 0.5, 0.4262], ["C", 0.6667, 0.8333, 0.4262], ["C", 0.5, 1.0, 0.4262], ["C", 0.6667, 0.3333, 0.4262], ["C", 0.8333, 0.6667, 0.4262], ["C", 0.8333, 0.1667, 0.4262], ["Si", 1.0, 0.5, 0.3842], ["Si", 0.1667, 0.8333, 0.3842], ["Si", 0.0, 0.0, 0.3842], ["Si", 0.1667, 0.3333, 0.3842], ["Si", 0.3333, 0.6667, 0.3842], ["Si", 0.3333, 0.1667, 0.3842], ["Si", 0.5, 0.5, 0.3842], ["Si", 0.6667, 0.8333, 0.3842], ["Si", 0.5, 1.0, 0.3842], ["Si", 0.6667, 0.3333, 0.3842], ["Si", 0.8333, 0.6667, 0.3842], ["Si", 0.8333, 0.1667, 0.3842], ["C", 0.1667, 0.6667, 0.3703], ["C", 0.3333, 0.0, 0.3703], ["C", 0.1667, 0.1667, 0.3703], ["C", 0.3333, 0.5, 0.3703], ["C", 0.5, 0.8333, 0.3703], ["C", 0.5, 0.3333, 0.3703], ["C", 0.6667, 0.6667, 0.3703], ["C", 0.8333, 0.0, 0.3703], ["C", 0.6667, 0.1667, 0.3703], ["C", 0.8333, 0.5, 0.3703], ["C", 0.0, 0.8333, 0.3703], ["C", 0.0, 0.3333, 0.3703], ["H", 0.1667, 0.6667, 0.3465], ["H", 0.3333, 0.0, 0.3465], ["H", 0.1667, 0.1667, 0.3465], ["H", 0.3333, 0.5, 0.3465], ["H", 0.5, 0.8333, 0.3465], ["H", 0.5, 0.3333, 0.3465], ["H", 0.6667, 0.6667, 0.3465], ["H", 0.8333, 0.0, 0.3465], ["H", 0.6667, 0.1667, 0.3465], ["H", 0.8333, 0.5, 0.3465], ["H", 0.0, 0.8333, 0.3465], ["H", 0.0, 0.3333, 0.3465], ["Si", 0.9997, 0.5043, 0.0021], ["Si", 0.1627, 0.8319, 0.0033], ["Si", 0.9991, 0.0016, 0.0021], ["Si", 0.1713, 0.3437, 0.0005], ["Si", 0.3345, 0.6768, 0.9989], ["Si", 0.3358, 0.1749, 0.9995], ["Si", 0.5002, 0.5198, 0.9971], ["Si", 0.6685, 0.842, 0.002], ["Si", 0.4921, 0.9978, 0.9976], ["Si", 0.6661, 0.3381, 0.0063], ["Si", 0.83, 0.6742, 0.0022], ["Si", 0.848, 0.1743, 0.9965], ["C", 0.1673, 0.6687, 0.0154], ["C", 0.3313, 0.0041, 0.0134], ["C", 0.1679, 0.1719, 0.0133], ["C", 0.335, 0.509, 0.0137], ["C", 0.5009, 0.8408, 0.0145], ["C", 0.5014, 0.345, 0.0123], ["C", 0.6653, 0.6722, 0.0151], ["C", 0.836, 0.0078, 0.0148], ["C", 0.6685, 0.1687, 0.0092], ["C", 0.8318, 0.5048, 0.0149], ["C", 1.0, 0.836, 0.016], ["C", 0.0023, 0.3394, 0.0142], ["Si", 0.1676, 0.6665, 0.0566], ["Si", 0.3327, 0.0003, 0.0557], ["Si", 0.1668, 0.1674, 0.0557], ["Si", 0.3341, 0.5023, 0.0555], ["Si", 0.4997, 0.8345, 0.0558], ["Si", 0.5, 0.3363, 0.0559], ["Si", 0.6657, 0.6671, 0.0563], ["Si", 0.8338, 0.002, 0.0561], ["Si", 0.6672, 0.1657, 0.0551], ["Si", 0.8329, 0.501, 0.057], ["Si", 1.0, 0.834, 0.0571], ["Si", 0.0007, 0.334, 0.0558], ["C", 0.1667, 0.5, 0.0697], ["C", 0.3333, 0.8333, 0.0697], ["C", 0.1667, 1.0, 0.0697], ["C", 0.3333, 0.3333, 0.0697], ["C", 0.5, 0.6667, 0.0697], ["C", 0.5, 0.1667, 0.0697], ["C", 0.6667, 0.5, 0.0697], ["C", 0.8333, 0.8333, 0.0697], ["C", 0.6667, 1.0, 0.0697], ["C", 0.8333, 0.3333, 0.0697], ["C", 0.0, 0.6667, 0.0697], ["C", 0.0, 0.1667, 0.0697], ["Si", 0.1667, 0.5, 0.1116], ["Si", 0.3333, 0.8333, 0.1116], ["Si", 0.1667, 1.0, 0.1116], ["Si", 0.3333, 0.3333, 0.1116], ["Si", 0.5, 0.6667, 0.1116], ["Si", 0.5, 0.1667, 0.1116], ["Si", 0.6667, 0.5, 0.1116], ["Si", 0.8333, 0.8333, 0.1116], ["Si", 0.6667, 1.0, 0.1116], ["Si", 0.8333, 0.3333, 0.1116], ["Si", 0.0, 0.6667, 0.1116], ["Si", 0.0, 0.1667, 0.1116], ["C", 0.1667, 0.6667, 0.1256], ["C", 0.3333, 0.0, 0.1256], ["C", 0.1667, 0.1667, 0.1256], ["C", 0.3333, 0.5, 0.1256], ["C", 0.5, 0.8333, 0.1256], ["C", 0.5, 0.3333, 0.1256], ["C", 0.6667, 0.6667, 0.1256], ["C", 0.8333, 0.0, 0.1256], ["C", 0.6667, 0.1667, 0.1256], ["C", 0.8333, 0.5, 0.1256], ["C", 0.0, 0.8333, 0.1256], ["C", 0.0, 0.3333, 0.1256], ["Si", 0.1667, 0.6667, 0.1675], ["Si", 0.3333, 0.0, 0.1675], ["Si", 0.1667, 0.1667, 0.1675], ["Si", 0.3333, 0.5, 0.1675], ["Si", 0.5, 0.8333, 0.1675], ["Si", 0.5, 0.3333, 0.1675], ["Si", 0.6667, 0.6667, 0.1675], ["Si", 0.8333, 0.0, 0.1675], ["Si", 0.6667, 0.1667, 0.1675], ["Si", 0.8333, 0.5, 0.1675], ["Si", 0.0, 0.8333, 0.1675], ["Si", 0.0, 0.3333, 0.1675], ["C", 1.0, 0.5, 0.1813], ["C", 0.1667, 0.8333, 0.1813], ["C", 0.0, 0.0, 0.1813], ["C", 0.1667, 0.3333, 0.1813], ["C", 0.3333, 0.6667, 0.1813], ["C", 0.3333, 0.1667, 0.1813], ["C", 0.5, 0.5, 0.1813], ["C", 0.6667, 0.8333, 0.1813], ["C", 0.5, 1.0, 0.1813], ["C", 0.6667, 0.3333, 0.1813], ["C", 0.8333, 0.6667, 0.1813], ["C", 0.8333, 0.1667, 0.1813], ["Si", 1.0, 0.5, 0.2233], ["Si", 0.1667, 0.8333, 0.2233], ["Si", 0.0, 0.0, 0.2233], ["Si", 0.1667, 0.3333, 0.2233], ["Si", 0.3333, 0.6667, 0.2233], ["Si", 0.3333, 0.1667, 0.2233], ["Si", 0.5, 0.5, 0.2233], ["Si", 0.6667, 0.8333, 0.2233], ["Si", 0.5, 1.0, 0.2233], ["Si", 0.6667, 0.3333, 0.2233], ["Si", 0.8333, 0.6667, 0.2233], ["Si", 0.8333, 0.1667, 0.2233], ["C", 0.1667, 0.6667, 0.2372], ["C", 0.3333, 0.0, 0.2372], ["C", 0.1667, 0.1667, 0.2372], ["C", 0.3333, 0.5, 0.2372], ["C", 0.5, 0.8333, 0.2372], ["C", 0.5, 0.3333, 0.2372], ["C", 0.6667, 0.6667, 0.2372], ["C", 0.8333, 0.0, 0.2372], ["C", 0.6667, 0.1667, 0.2372], ["C", 0.8333, 0.5, 0.2372], ["C", 0.0, 0.8333, 0.2372], ["C", 0.0, 0.3333, 0.2372], ["H", 0.1667, 0.6667, 0.261], ["H", 0.3333, 0.0, 0.261], ["H", 0.1667, 0.1667, 0.261], ["H", 0.3333, 0.5, 0.261], ["H", 0.5, 0.8333, 0.261], ["H", 0.5, 0.3333, 0.261], ["H", 0.6667, 0.6667, 0.261], ["H", 0.8333, 0.0, 0.261], ["H", 0.6667, 0.1667, 0.261], ["H", 0.8333, 0.5, 0.261], ["H", 0.0, 0.8333, 0.261], ["H", 0.0, 0.3333, 0.261], ["O", 0.8611, 0.1951, 0.6427], ["O", 0.4885, 0.7483, 0.8032], ["O", 0.1593, 0.4624, 0.7416], ["Si", 0.1694, 0.6522, 0.6593], ["N", 0.7483, 0.5257, 0.8843], ["N", 0.2705, 0.7666, 0.9088], ["Ta", 0.5558, 0.6222, 0.6825], ["Si", 0.3029, 0.1407, 0.9311], ["N", 0.9114, 0.6401, 0.7252], ["Si", 0.8915, 0.3422, 0.6637], ["Ta", 0.9482, 0.8099, 0.6703], ["N", 0.8967, 0.1924, 0.96], ["Si", 0.8359, 0.2196, 0.9257], ["Si", 0.5141, 0.3126, 0.7144], ["N", 0.3509, 0.7097, 0.9615], ["O", 0.5081, 0.2626, 0.7928], ["O", 0.4625, 0.4802, 0.7785], ["Si", 0.5053, 0.7167, 0.9469], ["Ta", 0.5444, 0.691, 0.7681], ["Si", 0.796, 0.6528, 0.8083], ["N", 0.1638, 0.193, 0.6951], ["O", 0.6959, 0.4874, 0.8239], ["O", 0.4852, 0.0051, 0.8833], ["Si", 0.0708, 0.2368, 0.9399], ["O", 0.1005, 0.757, 0.8541], ["Si", 0.8913, 0.2342, 0.8161], ["O", 0.1435, 0.7914, 0.9662], ["N", 0.9483, 0.1678, 0.745], ["O", 0.6857, 0.8945, 0.644], ["O", 0.9748, 0.6513, 0.9176], ["O", 0.1599, 0.905, 0.757], ["Si", 0.4401, 0.1281, 0.8778], ["O", 0.8987, 0.4055, 0.7501], ["Si", 0.9823, 0.1565, 0.7064], ["O", 0.1664, 0.1672, 0.9269], ["O", 0.9765, 0.9561, 0.6436], ["O", 0.4858, 0.4831, 0.8588], ["O", 0.6515, 0.0858, 0.6857], ["O", 0.7109, 0.8856, 0.7596], ["O", 0.4374, 0.2183, 0.9076], ["O", 0.2689, 0.0479, 0.8686], ["O", 0.4766, 0.0139, 0.6433], ["O", 0.1955, 0.655, 0.6957], ["O", 0.8023, 0.3508, 0.9194], ["O", 0.0109, 0.3423, 0.7924], ["Si", 0.8617, 0.0239, 0.7701], ["Si", 0.8338, 0.4566, 0.7233], ["Si", 0.1721, 0.6866, 0.8767], ["N", 0.0111, 0.3096, 0.6884], ["O", 0.718, 0.0617, 0.915], ["N", 0.0, 0.272, 0.9099], ["Si", 0.4066, 0.311, 0.7738], ["O", 0.2578, 0.246, 0.8378], ["Si", 0.0071, 0.3456, 0.7563], ["O", 0.3627, 0.2033, 0.9645], ["N", 0.7243, 0.9358, 0.8634], ["O", 0.5588, 0.8038, 0.6914], ["O", 0.7698, 0.7385, 0.6886], ["O", 0.4955, 0.5599, 0.9618], ["O", 0.3174, 0.675, 0.6434], ["N", 0.5217, 0.5445, 0.646], ["Si", 0.2689, 0.5832, 0.718], ["Si", 0.1744, 0.071, 0.8435], ["O", 0.196, 0.3442, 0.642], ["O", 0.181, 0.3511, 0.9646], ["Si", 0.0538, 0.3646, 0.8776], ["O", 0.8434, 0.0079, 0.6943], ["N", 0.8538, 0.0613, 0.8073], ["O", 0.9772, 0.9577, 0.7708], ["O", 0.2577, 0.9743, 0.9312], ["Si", 0.5643, 0.1512, 0.6661], ["O", 0.9781, 0.978, 0.9663], ["Si", 0.1244, 0.7843, 0.8185], ["O", 0.796, 0.7792, 0.8272], ["Si", 0.156, 0.0224, 0.7799], ["N", 0.9652, 0.6859, 0.798], ["N", 0.692, 0.3043, 0.6484], ["O", 0.2305, 0.7249, 0.8069], ["Ta", 0.9547, 0.7565, 0.7573], ["N", 0.847, 0.6943, 0.9641], ["O", 0.979, 0.5197, 0.9667], ["Si", 0.1771, 0.3423, 0.6769], ["N", 0.6745, 0.8335, 0.9645], ["O", 0.397, 0.2558, 0.7406], ["O", 0.4546, 0.9812, 0.9621], ["O", 0.7431, 0.6644, 0.7745], ["N", 0.1765, 0.9672, 0.8139], ["Si", 0.2532, 0.1054, 0.6805], ["N", 0.0228, 0.4988, 0.6451], ["Si", 0.8304, 0.8439, 0.9504], ["Si", 0.6247, 0.2985, 0.8186], ["O", 0.8312, 0.8794, 0.9161], ["O", 0.749, 0.2582, 0.8137], ["O", 0.9583, 0.272, 0.8492], ["O", 0.8587, 0.6617, 0.6423], ["O", 0.3121, 0.4979, 0.6917], ["O", 0.8581, 0.4233, 0.6908], ["O", 0.2918, 0.5076, 0.8235], ["Si", 0.4307, 0.8295, 0.8889], ["N", 0.4408, 0.1743, 0.6892], ["O", 0.223, 0.4092, 0.8763], ["O", 0.1306, 0.938, 0.6905], ["O", 0.2347, 0.1956, 0.7813], ["N", 0.3372, 0.7252, 0.8591], ["Si", 0.8756, 0.4999, 0.8977], ["N", 0.0299, 0.5111, 0.8805], ["O", 0.2773, 0.1263, 0.6445], ["N", 0.5516, 0.263, 0.8533], ["O", 0.0077, 0.0156, 0.8516], ["N", 0.5382, 0.7867, 0.9111], ["N", 0.4173, 0.6737, 0.7397], ["Si", 0.6154, 0.4455, 0.862], ["Si", 0.6852, 0.9548, 0.6777], ["Si", 0.3173, 0.4115, 0.8481], ["O", 0.1473, 0.7899, 0.6458], ["Si", 0.3405, 0.6801, 0.8231], ["O", 0.5416, 0.4732, 0.7071], ["Si", 0.8396, 0.9468, 0.8385], ["Si", 0.9791, 0.6602, 0.952], ["O", 0.6634, 0.3493, 0.7304], ["Si", 0.3051, 0.8528, 0.9427], ["Si", 0.7147, 0.9191, 0.8992]]}, "structure_after_r2scan": {"lattice_angstrom": [[9.228, 5.328, 0.0], [-9.228, 5.328, 0.0], [0.0, 0.0, 45.109]], "sites_fractional": [["Si", 0.0035, 0.497, 0.6077], ["Si", 0.1687, 0.8248, 0.6079], ["Si", 0.9979, 0.9971, 0.6055], ["Si", 0.1717, 0.3323, 0.6058], ["Si", 0.334, 0.6637, 0.6066], ["Si", 0.3243, 0.1567, 0.6086], ["Si", 0.5043, 0.5045, 0.6087], ["Si", 0.6709, 0.8409, 0.6077], ["Si", 0.4971, 0.9966, 0.6065], ["Si", 0.6557, 0.3198, 0.6111], ["Si", 0.8375, 0.6654, 0.6067], ["Si", 0.8361, 0.1722, 0.6062], ["C", 0.1671, 0.6625, 0.5925], ["C", 0.3307, 0.9956, 0.5936], ["C", 0.1648, 0.1633, 0.5929], ["C", 0.3366, 0.5001, 0.5932], ["C", 0.5005, 0.8311, 0.5938], ["C", 0.4947, 0.3302, 0.5957], ["C", 0.6723, 0.6716, 0.5943], ["C", 0.8349, 0.0035, 0.5929], ["C", 0.6653, 0.1626, 0.5931], ["C", 0.8305, 0.4932, 0.5958], ["C", 0.0043, 0.8317, 0.5934], ["C", 0.0046, 0.3338, 0.5928], ["Si", 0.1663, 0.6658, 0.5514], ["Si", 0.3325, 0.9993, 0.5518], ["Si", 0.1665, 0.1661, 0.5514], ["Si", 0.3341, 0.5001, 0.5516], ["Si", 0.5004, 0.8329, 0.5518], ["Si", 0.4987, 0.3325, 0.553], ["Si", 0.6676, 0.6677, 0.5521], ["Si", 0.8332, 0.0008, 0.5514], ["Si", 0.6662, 0.1661, 0.5518], ["Si", 0.8321, 0.4979, 0.5528], ["Si", 0.0014, 0.833, 0.5516], ["Si", 0.0009, 0.3337, 0.5514], ["C", 0.1667, 0.5, 0.5379], ["C", 0.3333, 0.8333, 0.5379], ["C", 0.1667, 1.0, 0.5379], ["C", 0.3333, 0.3333, 0.5379], ["C", 0.5, 0.6667, 0.5379], ["C", 0.5, 0.1667, 0.5379], ["C", 0.6667, 0.5, 0.5379], ["C", 0.8333, 0.8333, 0.5379], ["C", 0.6667, 1.0, 0.5379], ["C", 0.8333, 0.3333, 0.5379], ["C", 0.0, 0.6667, 0.5379], ["C", 0.0, 0.1667, 0.5379], ["Si", 0.1667, 0.5, 0.4959], ["Si", 0.3333, 0.8333, 0.4959], ["Si", 0.1667, 1.0, 0.4959], ["Si", 0.3333, 0.3333, 0.4959], ["Si", 0.5, 0.6667, 0.4959], ["Si", 0.5, 0.1667, 0.4959], ["Si", 0.6667, 0.5, 0.4959], ["Si", 0.8333, 0.8333, 0.4959], ["Si", 0.6667, 1.0, 0.4959], ["Si", 0.8333, 0.3333, 0.4959], ["Si", 0.0, 0.6667, 0.4959], ["Si", 0.0, 0.1667, 0.4959], ["C", 0.1667, 0.6667, 0.4819], ["C", 0.3333, 0.0, 0.4819], ["C", 0.1667, 0.1667, 0.4819], ["C", 0.3333, 0.5, 0.4819], ["C", 0.5, 0.8333, 0.4819], ["C", 0.5, 0.3333, 0.4819], ["C", 0.6667, 0.6667, 0.4819], ["C", 0.8333, 0.0, 0.4819], ["C", 0.6667, 0.1667, 0.4819], ["C", 0.8333, 0.5, 0.4819], ["C", 0.0, 0.8333, 0.4819], ["C", 0.0, 0.3333, 0.4819], ["Si", 0.1667, 0.6667, 0.44], ["Si", 0.3333, 0.0, 0.44], ["Si", 0.1667, 0.1667, 0.44], ["Si", 0.3333, 0.5, 0.44], ["Si", 0.5, 0.8333, 0.44], ["Si", 0.5, 0.3333, 0.44], ["Si", 0.6667, 0.6667, 0.44], ["Si", 0.8333, 0.0, 0.44], ["Si", 0.6667, 0.1667, 0.44], ["Si", 0.8333, 0.5, 0.44], ["Si", 0.0, 0.8333, 0.44], ["Si", 0.0, 0.3333, 0.44], ["C", 1.0, 0.5, 0.4262], ["C", 0.1667, 0.8333, 0.4262], ["C", 0.0, 0.0, 0.4262], ["C", 0.1667, 0.3333, 0.4262], ["C", 0.3333, 0.6667, 0.4262], ["C", 0.3333, 0.1667, 0.4262], ["C", 0.5, 0.5, 0.4262], ["C", 0.6667, 0.8333, 0.4262], ["C", 0.5, 1.0, 0.4262], ["C", 0.6667, 0.3333, 0.4262], ["C", 0.8333, 0.6667, 0.4262], ["C", 0.8333, 0.1667, 0.4262], ["Si", 1.0, 0.5, 0.3842], ["Si", 0.1667, 0.8333, 0.3842], ["Si", 0.0, 0.0, 0.3842], ["Si", 0.1667, 0.3333, 0.3842], ["Si", 0.3333, 0.6667, 0.3842], ["Si", 0.3333, 0.1667, 0.3842], ["Si", 0.5, 0.5, 0.3842], ["Si", 0.6667, 0.8333, 0.3842], ["Si", 0.5, 1.0, 0.3842], ["Si", 0.6667, 0.3333, 0.3842], ["Si", 0.8333, 0.6667, 0.3842], ["Si", 0.8333, 0.1667, 0.3842], ["C", 0.1667, 0.6667, 0.3703], ["C", 0.3333, 0.0, 0.3703], ["C", 0.1667, 0.1667, 0.3703], ["C", 0.3333, 0.5, 0.3703], ["C", 0.5, 0.8333, 0.3703], ["C", 0.5, 0.3333, 0.3703], ["C", 0.6667, 0.6667, 0.3703], ["C", 0.8333, 0.0, 0.3703], ["C", 0.6667, 0.1667, 0.3703], ["C", 0.8333, 0.5, 0.3703], ["C", 0.0, 0.8333, 0.3703], ["C", 0.0, 0.3333, 0.3703], ["H", 0.1667, 0.6667, 0.3465], ["H", 0.3333, 0.0, 0.3465], ["H", 0.1667, 0.1667, 0.3465], ["H", 0.3333, 0.5, 0.3465], ["H", 0.5, 0.8333, 0.3465], ["H", 0.5, 0.3333, 0.3465], ["H", 0.6667, 0.6667, 0.3465], ["H", 0.8333, 0.0, 0.3465], ["H", 0.6667, 0.1667, 0.3465], ["H", 0.8333, 0.5, 0.3465], ["H", 0.0, 0.8333, 0.3465], ["H", 0.0, 0.3333, 0.3465], ["Si", 0.9975, 0.4987, 0.0018], ["Si", 0.1602, 0.8265, 0.0025], ["Si", 0.9965, 0.9966, 0.0015], ["Si", 0.1687, 0.3376, 0.9997], ["Si", 0.3328, 0.6713, 0.9987], ["Si", 0.3342, 0.1692, 0.9989], ["Si", 0.4979, 0.513, 0.9971], ["Si", 0.6665, 0.8367, 0.0014], ["Si", 0.4899, 0.9926, 0.9971], ["Si", 0.6649, 0.3342, 0.0056], ["Si", 0.8284, 0.6691, 0.0018], ["Si", 0.8448, 0.1685, 0.9963], ["C", 0.1653, 0.6645, 0.0151], ["C", 0.3292, 0.9993, 0.013], ["C", 0.1662, 0.167, 0.0129], ["C", 0.3323, 0.5033, 0.0134], ["C", 0.4993, 0.8364, 0.0143], ["C", 0.4993, 0.34, 0.0122], ["C", 0.6638, 0.6675, 0.0149], ["C", 0.8339, 0.0028, 0.0146], ["C", 0.6662, 0.1642, 0.0091], ["C", 0.8305, 0.501, 0.015], ["C", 0.9986, 0.8321, 0.0155], ["C", 0.0006, 0.3345, 0.0139], ["Si", 0.1674, 0.6657, 0.0563], ["Si", 0.332, 0.9992, 0.0554], ["Si", 0.1664, 0.1663, 0.0553], ["Si", 0.3335, 0.5013, 0.0553], ["Si", 0.4996, 0.8338, 0.0556], ["Si", 0.4998, 0.3357, 0.0557], ["Si", 0.6655, 0.6663, 0.0561], ["Si", 0.8335, 0.001, 0.0558], ["Si", 0.6668, 0.1651, 0.0551], ["Si", 0.8326, 0.5005, 0.0569], ["Si", 0.9999, 0.8335, 0.0567], ["Si", 0.0006, 0.3333, 0.0556], ["C", 0.1667, 0.5, 0.0697], ["C", 0.3333, 0.8333, 0.0697], ["C", 0.1667, 1.0, 0.0697], ["C", 0.3333, 0.3333, 0.0697], ["C", 0.5, 0.6667, 0.0697], ["C", 0.5, 0.1667, 0.0697], ["C", 0.6667, 0.5, 0.0697], ["C", 0.8333, 0.8333, 0.0697], ["C", 0.6667, 1.0, 0.0697], ["C", 0.8333, 0.3333, 0.0697], ["C", 0.0, 0.6667, 0.0697], ["C", 0.0, 0.1667, 0.0697], ["Si", 0.1667, 0.5, 0.1116], ["Si", 0.3333, 0.8333, 0.1116], ["Si", 0.1667, 1.0, 0.1116], ["Si", 0.3333, 0.3333, 0.1116], ["Si", 0.5, 0.6667, 0.1116], ["Si", 0.5, 0.1667, 0.1116], ["Si", 0.6667, 0.5, 0.1116], ["Si", 0.8333, 0.8333, 0.1116], ["Si", 0.6667, 1.0, 0.1116], ["Si", 0.8333, 0.3333, 0.1116], ["Si", 0.0, 0.6667, 0.1116], ["Si", 0.0, 0.1667, 0.1116], ["C", 0.1667, 0.6667, 0.1256], ["C", 0.3333, 0.0, 0.1256], ["C", 0.1667, 0.1667, 0.1256], ["C", 0.3333, 0.5, 0.1256], ["C", 0.5, 0.8333, 0.1256], ["C", 0.5, 0.3333, 0.1256], ["C", 0.6667, 0.6667, 0.1256], ["C", 0.8333, 0.0, 0.1256], ["C", 0.6667, 0.1667, 0.1256], ["C", 0.8333, 0.5, 0.1256], ["C", 0.0, 0.8333, 0.1256], ["C", 0.0, 0.3333, 0.1256], ["Si", 0.1667, 0.6667, 0.1675], ["Si", 0.3333, 0.0, 0.1675], ["Si", 0.1667, 0.1667, 0.1675], ["Si", 0.3333, 0.5, 0.1675], ["Si", 0.5, 0.8333, 0.1675], ["Si", 0.5, 0.3333, 0.1675], ["Si", 0.6667, 0.6667, 0.1675], ["Si", 0.8333, 0.0, 0.1675], ["Si", 0.6667, 0.1667, 0.1675], ["Si", 0.8333, 0.5, 0.1675], ["Si", 0.0, 0.8333, 0.1675], ["Si", 0.0, 0.3333, 0.1675], ["C", 1.0, 0.5, 0.1813], ["C", 0.1667, 0.8333, 0.1813], ["C", 0.0, 0.0, 0.1813], ["C", 0.1667, 0.3333, 0.1813], ["C", 0.3333, 0.6667, 0.1813], ["C", 0.3333, 0.1667, 0.1813], ["C", 0.5, 0.5, 0.1813], ["C", 0.6667, 0.8333, 0.1813], ["C", 0.5, 1.0, 0.1813], ["C", 0.6667, 0.3333, 0.1813], ["C", 0.8333, 0.6667, 0.1813], ["C", 0.8333, 0.1667, 0.1813], ["Si", 1.0, 0.5, 0.2233], ["Si", 0.1667, 0.8333, 0.2233], ["Si", 0.0, 0.0, 0.2233], ["Si", 0.1667, 0.3333, 0.2233], ["Si", 0.3333, 0.6667, 0.2233], ["Si", 0.3333, 0.1667, 0.2233], ["Si", 0.5, 0.5, 0.2233], ["Si", 0.6667, 0.8333, 0.2233], ["Si", 0.5, 1.0, 0.2233], ["Si", 0.6667, 0.3333, 0.2233], ["Si", 0.8333, 0.6667, 0.2233], ["Si", 0.8333, 0.1667, 0.2233], ["C", 0.1667, 0.6667, 0.2372], ["C", 0.3333, 0.0, 0.2372], ["C", 0.1667, 0.1667, 0.2372], ["C", 0.3333, 0.5, 0.2372], ["C", 0.5, 0.8333, 0.2372], ["C", 0.5, 0.3333, 0.2372], ["C", 0.6667, 0.6667, 0.2372], ["C", 0.8333, 0.0, 0.2372], ["C", 0.6667, 0.1667, 0.2372], ["C", 0.8333, 0.5, 0.2372], ["C", 0.0, 0.8333, 0.2372], ["C", 0.0, 0.3333, 0.2372], ["H", 0.1667, 0.6667, 0.261], ["H", 0.3333, 0.0, 0.261], ["H", 0.1667, 0.1667, 0.261], ["H", 0.3333, 0.5, 0.261], ["H", 0.5, 0.8333, 0.261], ["H", 0.5, 0.3333, 0.261], ["H", 0.6667, 0.6667, 0.261], ["H", 0.8333, 0.0, 0.261], ["H", 0.6667, 0.1667, 0.261], ["H", 0.8333, 0.5, 0.261], ["H", 0.0, 0.8333, 0.261], ["H", 0.0, 0.3333, 0.261], ["O", 0.8507, 0.203, 0.6422], ["O", 0.4741, 0.7167, 0.8028], ["O", 0.145, 0.4418, 0.7414], ["Si", 0.18, 0.6524, 0.6595], ["N", 0.7427, 0.5012, 0.8818], ["N", 0.2639, 0.7464, 0.909], ["Ta", 0.5405, 0.5931, 0.6838], ["Si", 0.3006, 0.1259, 0.9308], ["N", 0.9007, 0.5838, 0.7288], ["Si", 0.9224, 0.3388, 0.6657], ["Ta", 0.9133, 0.8333, 0.6707], ["N", 0.89, 0.1791, 0.9598], ["Si", 0.8277, 0.1983, 0.9256], ["Si", 0.4921, 0.2692, 0.7133], ["N", 0.3485, 0.7001, 0.9611], ["O", 0.4972, 0.2276, 0.7914], ["O", 0.4497, 0.4465, 0.7788], ["Si", 0.5017, 0.7035, 0.9468], ["Ta", 0.5376, 0.6589, 0.769], ["Si", 0.7839, 0.6203, 0.8085], ["N", 0.1594, 0.1653, 0.6935], ["O", 0.6793, 0.4535, 0.8229], ["O", 0.4761, 0.9787, 0.882], ["Si", 0.0646, 0.2187, 0.9397], ["O", 0.0926, 0.731, 0.8553], ["Si", 0.8797, 0.2034, 0.8157], ["O", 0.1382, 0.7801, 0.9653], ["N", 0.9493, 0.1332, 0.7442], ["O", 0.6933, 0.8804, 0.6438], ["O", 0.9656, 0.6303, 0.9167], ["O", 0.1477, 0.8669, 0.7562], ["Si", 0.4299, 0.1013, 0.8774], ["O", 0.8671, 0.3311, 0.7463], ["Si", 0.9845, 0.132, 0.7065], ["O", 0.1643, 0.1529, 0.9266], ["O", 0.9802, 0.9804, 0.6417], ["O", 0.4735, 0.4506, 0.8577], ["O", 0.6491, 0.0683, 0.6842], ["O", 0.7033, 0.8536, 0.7589], ["O", 0.4318, 0.199, 0.9064], ["O", 0.2591, 0.0215, 0.8684], ["O", 0.4771, 0.9832, 0.6426], ["O", 0.2021, 0.6423, 0.6958], ["O", 0.7934, 0.3284, 0.9188], ["O", 0.9999, 0.3112, 0.7917], ["Si", 0.8552, 0.9891, 0.7699], ["Si", 0.8121, 0.4041, 0.7223], ["Si", 0.1637, 0.6606, 0.8776], ["N", 0.0166, 0.2879, 0.689], ["O", 0.7106, 0.0414, 0.9142], ["N", 0.9894, 0.2442, 0.9094], ["Si", 0.3929, 0.2769, 0.7736], ["O", 0.2444, 0.2145, 0.8363], ["Si", 0.9986, 0.3101, 0.7558], ["O", 0.3626, 0.1919, 0.9638], ["N", 0.7138, 0.9093, 0.8627], ["O", 0.5491, 0.7828, 0.6904], ["O", 0.7493, 0.7039, 0.6931], ["O", 0.4921, 0.5488, 0.9616], ["O", 0.3213, 0.6625, 0.6431], ["N", 0.5213, 0.5427, 0.6455], ["Si", 0.2629, 0.5603, 0.7184], ["Si", 0.1641, 0.0396, 0.8428], ["O", 0.1934, 0.3317, 0.6417], ["O", 0.1752, 0.3388, 0.9637], ["Si", 0.0432, 0.3373, 0.8772], ["O", 0.8453, 0.9817, 0.6913], ["N", 0.8441, 0.0313, 0.8066], ["O", 0.9665, 0.9205, 0.7707], ["O", 0.2561, 0.9595, 0.9302], ["Si", 0.5474, 0.1238, 0.6651], ["O", 0.9734, 0.9712, 0.9655], ["Si", 0.1119, 0.7514, 0.8196], ["O", 0.7774, 0.7471, 0.826], ["Si", 0.1441, 0.984, 0.7794], ["N", 0.9523, 0.6502, 0.7999], ["N", 0.6264, 0.2782, 0.6468], ["O", 0.2166, 0.6912, 0.8074], ["Ta", 0.944, 0.7121, 0.758], ["N", 0.8446, 0.6858, 0.9634], ["O", 0.9735, 0.5091, 0.9663], ["Si", 0.1806, 0.319, 0.6767], ["N", 0.6711, 0.8239, 0.9638], ["O", 0.3798, 0.2287, 0.7399], ["O", 0.4514, 0.9701, 0.9617], ["O", 0.7317, 0.6279, 0.7741], ["N", 0.1679, 0.934, 0.8136], ["Si", 0.2415, 0.072, 0.6788], ["N", 0.03, 0.4964, 0.6463], ["Si", 0.8267, 0.8336, 0.95], ["Si", 0.6121, 0.2656, 0.8177], ["O", 0.8269, 0.8625, 0.9154], ["O", 0.7378, 0.2275, 0.8123], ["O", 0.9474, 0.2458, 0.8486], ["O", 0.8632, 0.6869, 0.6431], ["O", 0.3047, 0.4739, 0.692], ["O", 0.8299, 0.375, 0.6883], ["O", 0.2789, 0.4761, 0.8232], ["Si", 0.4218, 0.8046, 0.8886], ["N", 0.4163, 0.1212, 0.6903], ["O", 0.2109, 0.3775, 0.8758], ["O", 0.1005, 0.9056, 0.6876], ["O", 0.2213, 0.1573, 0.7805], ["N", 0.3272, 0.6957, 0.8595], ["Si", 0.8669, 0.4766, 0.8972], ["N", 0.0217, 0.4852, 0.8806], ["O", 0.2735, 0.1107, 0.6435], ["N", 0.5406, 0.2323, 0.8524], ["O", 0.9959, 0.9811, 0.8501], ["N", 0.5327, 0.7662, 0.9106], ["N", 0.4173, 0.6392, 0.7387], ["Si", 0.6038, 0.4143, 0.8611], ["Si", 0.6715, 0.9323, 0.6769], ["Si", 0.3045, 0.379, 0.8476], ["O", 0.1682, 0.7893, 0.6445], ["Si", 0.3279, 0.6484, 0.8235], ["O", 0.5187, 0.422, 0.7009], ["Si", 0.8276, 0.9158, 0.8379], ["Si", 0.9734, 0.6478, 0.9511], ["O", 0.6415, 0.3072, 0.7289], ["Si", 0.3017, 0.8374, 0.9425], ["Si", 0.7082, 0.899, 0.8985]]}, "definitions": "The barrier for holes is the channel's valence edge less the insulator's, and that for electrons is the insulator's conduction edge less the channel's. By our own rule, the glass's valence edge passes over one filled level for every 20 anions, which in oxides usually puts it 0.2 to 0.7 eV under the highest, and with nitrogen can put it further. Its conduction edge passes over up to as many empty levels that are spread over fewer than ten atoms.", "run_times": ["r²SCAN and HSE06 on the channel's crystal (8 atoms): 8 s on 16 vCPUs (Intel Xeon).", "melt, quench and vibrations of the glass with PET-MAD, 6 runs (114 atoms): 1,003 to 2,229 s each on 4 vCPUs (AMD EPYC, Intel Xeon).", "r²SCAN relaxation of the glass in the DFT code, 6 runs (114 atoms): 125 to 352 s each on 16 vCPUs (AMD EPYC).", "levels of the glass in the DFT code, once with HSE06 and twice with dielectric-dependent PBE0, 6 runs (114 atoms): 180 to 346 s each on 16 vCPUs (AMD EPYC, Intel Xeon).", "melt and quench of the insulator on the channel with PET-MAD, 10 runs (290 atoms): 556 to 3,292 s each on 16 vCPUs (AMD EPYC, Intel Xeon).", "r²SCAN relaxation of the stack in the DFT code, 10 runs (386 atoms): 149 to 502 s each on 16 vCPUs (AMD EPYC, Intel Xeon)."]}